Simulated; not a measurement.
{"formula": "Fe8RhS8", "space_group": "Fmmm", "property": "relaxed structure and formation energy", "method": {"name": "r²SCAN", "program": "dft", "known_error": "On magnetic metals in our tests, it missed measured formation enthalpies by 0.08 eV per atom and volumes by 2% on average. Its competing phases and elements may have used any of our builds. Put on one zero, their energies agreed within 0.13 meV per atom in nine of ten, but about one magnetic run in fifty ended in another state."}, "notes": ["The hull is built from a list of measured and predicted phases of these elements, in the same method. Most of those were relaxed by a learned potential and then loosely by DFT, which in a few left the potential's cell as it was.", "In our tests the cohesive energies of 22 transition metals missed by 0.4 eV per atom on average, and a compound carries its elements' errors in proportion.", "The states at the Fermi level are averaged over about 0.1 eV.", "A label such as S1 counts that element's sites, in the structure's order.", "r²SCAN can give a metal moments that are too large, or that the real one lacks, and can choose the wrong order."], "values": {"formation_energy_eV_per_atom": -0.508, "energy_above_hull_meV_per_atom": 24, "cohesive_energy_eV_per_atom": 4.41, "band_gap_eV": 0.0, "states_at_fermi_level_per_eV_per_atom": 0.27, "unenhanced_sommerfeld_coefficient_mJ_per_K2_per_mol_of_atoms": 0.64, "density_g_per_cm3": 4.77, "volume_Å3_per_atom": 16.52, "magnetic_order": "antiferromagnetic", "kind_of_order_is_decided_in_this_method": true, "net_moment_μB_per_formula_unit": 0.0, "dimensions_of_bonding": 3, "is_polar": false, "nearest_neighbours_Å": {"Fe–S": 2.27, "Rh–S": 2.42}, "neighbours": {"Fe": "4 S (1 at 2.27, 2 at 2.31 and 1 at 2.35 Å) and 3 Fe (1 at 2.50, 1 at 2.51 and 1 at 2.72 Å) [FeS₄ tetrahedron, angles 104 to 115°]", "Rh": "6 S (2 at 2.42, 2 at 2.46 and 2 at 2.53 Å) [RhS₆ octahedron]", "S1": "4 Fe at 2.27 Å", "S2": "4 Fe at 2.31 Å and 1 Rh at 2.46 Å", "S3": "4 Fe at 2.31 Å and 1 Rh at 2.53 Å", "S4": "4 Fe at 2.35 Å and 1 Rh at 2.42 Å"}, "lowest_mixture_of_other_formulas": [{"formula": "FeS", "space_group": "P4/nmm", "share_of_atoms": 0.874, "formation_energy_eV_per_atom": -0.55, "structure_is_from": "the Materials Project"}, {"formula": "FeRh", "space_group": "Pm-3m", "share_of_atoms": 0.067, "formation_energy_eV_per_atom": -0.235, "structure_is_from": "the Materials Project"}, {"formula": "Rh3S4", "space_group": "C2/m", "share_of_atoms": 0.059, "formation_energy_eV_per_atom": -0.619, "structure_is_from": "the Materials Project"}], "energy_above_that_mixture_meV_per_atom": 24}, "structure": {"cell": {"a": 10.208, "b": 10.332, "c": 10.651}, "sites": [["Fe", "32p", 0.1231, 0.1208, 0.3722], ["Rh", "4a", 0, 0, 0], ["S", "8f", 0.25, 0.25, 0.25], ["S", "8g", 0.2408, 0, 0], ["S", "8h", 0, 0.245, 0], ["S", "8i", 0, 0, 0.2271]], "relaxed_in": "r²SCAN", "before_relaxation": {"source": "a guess, made by putting other elements into another crystal's structure, and relaxing or resizing it with learned potentials", "space_group": "Fm-3m", "cell": {"a": 10.486}, "sites": [["Fe", "32f", 0.3761, 0.3761, 0.3761], ["Rh", "4a", 0, 0, 0], ["S", "8c", 0.25, 0.25, 0.25], ["S", "24e", 0.2369, 0, 0]]}}, "notes_on_the_results": {"notes": ["DFT reaches this structure both by itself and after a learned potential has taken the relaxation's first steps. No distortion of lower symmetry was looked for, except any that an order of spins or orbitals brings, so the crystal may be unstable against one.", "The crystal's relaxation began in space group Fm-3m with 17 atoms in the primitive cell, and didn't keep that symmetry.", "Through its 4 S, Fe shares edges with 3 Fe, and corners with 6 Fe (Fe–S–Fe 98 to 110°) and 3 Rh. Through its 6 S, Rh shares corners with 24 Fe.", "The formation energy is relative to ferromagnetic bcc Fe, fcc Rh and orthorhombic S₈.", "No other structure of this formula was found to lie lower."]}, "run_times": {"relaxation_and_ground_state": ["The learned potential PET-OMat, first guess at the structure, which DFT may not use (17 atoms): 9 s on 4 vCPUs (AMD EPYC).", "r²SCAN single point, 3 runs (17 atoms, spin-polarised): from 13 s (3×3×3 k-mesh) to 36 s (6×6×6 k-mesh, light settings) on 4 vCPUs (AMD EPYC), summing to 70 s.", "r²SCAN single point (17 atoms, 6×6×6 k-mesh, spin-polarised, light settings): 52 s on 16 vCPUs (Intel Xeon).", "r²SCAN relaxation, 8 runs: from 7 s (17 atoms, 6×6×6 k-mesh, 2 steps) to 2.7 min (34 atoms, 64 k-points, spin-polarised, 7 steps) on 16 vCPUs, summing to 4.6 min.", "r²SCAN single point, 3 runs (17 atoms, 6×6×6 k-mesh, light settings): from 6 s to 12 s (spin-polarised) on 4 vCPUs (AMD EPYC), summing to 29 s.", "r²SCAN single point, 21 runs (spin-polarised): from 8 s (17 atoms, 7×7×7 k-mesh) to 72 s (17 atoms, 6×6×6 k-mesh, light settings) on 16 vCPUs, summing to 13 min.", "r²SCAN single point with band energies (34 atoms, 150 k-points, bands at 100 k-points, spin-polarised): 2.5 min on 16 vCPUs (Intel Xeon).", "Together these used 5.8 vCPU-hours."]}}